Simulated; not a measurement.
{"material": "P-6m2 MoP(10-11) on P4/mmm TaRu(101)", "family": "joints between two conductors", "design": {"substrate": "TaRu", "film": "MoP", "fit": 1}, "method": "One abrupt interface between two stoichiometric slabs in vacuum, at 0 K, with the film strained to the substrate. Indices are on the axes of each space group's standard setting. Each crystal was relaxed beforehand in r²SCAN+rVV10 in VASP. The learned potential PET-MAD ranked its faces and endings, and with D3 chose the arrangement, and but for magnetic metals and some other magnets set the film's thinning and inner displacements and each slab's far face, which DFT holds as they are. r²SCAN+rVV10 in our DFT code (PAW, 480 eV, dipole correction) relaxed up to 6 Å on each side of the interface, and the same atoms of each slab alone, for up to three pairs of endings. The values are those of the pair with the highest work of separation less the cost of its two cuts, which is the potential's less what the bare slabs gain in DFT.", "check_against_measurements": {"summary": "The works were compared with published values for 30 pairs. The 6 pairs of solid elements, whose values rest on estimated surface energies, were 0.27 J/m² off (root mean square), but the 24 of a metal on a carbide, nitride or boride, mostly measured as liquid drops and then raised by 28% (the median by which the solid metals' calculated surface energies exceed their liquids' measured surface tensions), were 1.3 J/m² too high on average, and their differences hardly beat predicting none (1.15 against 1.26 J/m²). The work functions of 41 faces, nearly all of elements, were 0.31 eV off, and 0.11 eV too low on average. Works between other compounds, and the distance, are unchecked. About a fifth of the library was added after this comparison: most of its magnets, ordered alloys and semimetals, every crystal of over 24 atoms, and those with Pr, Nd or a noble gas.", "properties": {"work of separation": {"bar": "missed, with an error in a change of 1.18 J/m², against a bar of 0.45 and 1.44 for predicting no change", "least_change_taken_as_resolved": "1.45 J/m²"}, "contact potential": {"bar": "missed, with an error in a change of 0.41 eV, against a bar of 0.30 and 0.82 for predicting no change", "least_change_taken_as_resolved": "0.45 eV"}}}, "warnings": ["Nothing tests how far the two crystals would react in time, or whether this interface could be grown. Other faces, endings or oxygen contents can give very different values."], "substrate": {"formula": "TaRu", "space_group": "P4/mmm", "lattice_lengths_A": [3.042, 3.042, 3.378], "face": "(101)", "cells_in_the_ending": 1, "outer_planes_before_relaxing": "TaRu, TaRu at 2.3 Å", "on_the_relaxed_bare_face": "each element's outermost atom lies at a depth of 0.0 Å for Ta and 0.2 Å for Ru", "bare_work_function_eV": 4.69}, "film": {"formula": "MoP", "space_group": "P-6m2", "lattice_lengths_A": [3.229, 3.229, 3.18], "face": "(10-11)", "cells_in_the_ending": 1, "outer_planes_before_relaxing": "Mo, P at 0.4 Å, Mo at 2.1 Å, P at 2.5 Å", "on_the_relaxed_bare_face": "each element's outermost atom lies at a depth of 0.0 Å for Mo and 0.0 Å for P", "note": "The lattice lengths are the unstrained crystal's, and the bare levels the strained film's.", "bare_work_function_eV": 4.36}, "fit": "4 cells of MoP(10-11) on 4 of TaRu(101), with [11-2-3] along [10-1], in 55.3 Å² and 96 atoms; the film is strained by +0.9% and +0.2% in the plane and −0.1% along its normal", "values": {"work_of_separation_J_per_m2": 4.42, "shortest_distance_across_A": 2.48, "contact_potential_eV": -0.33}, "standard_errors": {}, "definitions": {"work_of_separation_J_per_m2": "The energy to part the interface into two relaxed slabs, with the film still strained.", "shortest_distance_across_A": "The shortest distance between an atom of the substrate and one of the film.", "contact_potential_eV": "The film's work function less the substrate's, on the bare faces that join."}, "search": ["the learned potential PET-MAD, with D3's dispersion, relaxed 32 placings, and has a work of separation of 4.77 J/m² for this one", "TaRu ends, before relaxing and in one cell of its face, in TaRu, TaRu at 2.3 Å", "MoP ends, before relaxing and in one cell of its face, in Mo, P at 0.4 Å, Mo at 2.1 Å, P at 2.5 Å"], "other_endings": [], "bonding": "shortest distance across 2.48 Å (P–Ru, the film's atom first); contacts within 1.17 times their covalent radii and 0.7 Å of both atoms' shortest: P–Ru 5.4 per nm² at 2.48–2.57 Å, Mo–Ta 14.5 per nm² at 2.56–3.23 Å, P–Ta 10.8 per nm² at 2.62–3.01 Å, Mo–Ru 9.0 per nm² at 2.63–3.22 Å", "structure": {"cell_A": [[0.0, 4.546, 0.0], [-12.167, 0.0, 0.0], [0.0, 0.0, 38.4]], "symbols": "Ta Ru Ta Ru Ta Ru Ta Ru Ta Ru Ta Ru Ta Ru Ta Ru Ta Ru Ta Ru Ta Ru Ta Ru Ta Ru Ta Ru Ta Ru Ta Ru Ta Ru Ta Ru Ta Ru Ta Ru Ta Ru Ta Ru Ta Ru Ta Ru P Mo P Mo P Mo P Mo P Mo P Mo P Mo P Mo P Mo P Mo P Mo P Mo P Mo P Mo P Mo P Mo P Mo P Mo P Mo P Mo P Mo P Mo P Mo P Mo", "substrate_atoms": 48, "positions_from_the_learned_potential_A": [[-9.12, 3.04, 7.07], [-7.6, 0.77, 7.28], [-9.13, 0.76, 9.32], [-7.61, 3.04, 9.33], [-9.13, 2.99, 11.6], [-7.6, 0.71, 11.6], [-9.12, 0.69, 13.88], [-7.62, 2.97, 13.85], [-9.13, 2.95, 16.18], [-7.58, 0.7, 16.14], [-9.05, 0.66, 18.49], [-7.56, 3.02, 18.2], [-6.08, 3.04, 7.07], [-4.56, 0.77, 7.28], [-6.08, 0.76, 9.32], [-4.56, 3.04, 9.33], [-6.08, 2.99, 11.6], [-4.56, 0.71, 11.6], [-6.11, 0.69, 13.83], [-4.58, 2.97, 13.82], [-6.1, 2.98, 16.08], [-4.58, 0.72, 16.03], [-5.97, 0.76, 18.77], [-4.55, 3.04, 17.98], [-3.04, 3.04, 7.07], [-1.52, 0.77, 7.28], [-3.04, 0.76, 9.32], [-1.52, 3.04, 9.33], [-3.04, 2.99, 11.6], [-1.52, 0.71, 11.6], [-3.04, 0.7, 13.81], [-1.5, 2.97, 13.82], [-3.02, 2.98, 16.03], [-1.53, 0.68, 16.05], [-3.12, 0.73, 18.44], [-1.53, 2.88, 18.12], [-12.17, 3.04, 7.07], [-10.64, 0.77, 7.28], [-12.17, 0.76, 9.32], [-10.65, 3.04, 9.33], [0.0, 2.99, 11.6], [-10.65, 0.71, 11.6], [-12.13, 0.69, 13.85], [-10.63, 2.97, 13.85], [-12.13, 2.94, 16.1], [-10.63, 0.67, 16.17], [-0.15, 0.63, 18.36], [-10.65, 2.92, 18.33], [-5.4, 4.11, 31.33], [-6.29, 1.87, 30.82], [-4.54, 1.83, 29.2], [-5.4, 4.09, 28.84], [-3.67, 4.09, 27.11], [-4.54, 1.82, 26.75], [-5.84, 0.7, 25.0], [-3.67, 4.11, 24.67], [-4.98, 2.95, 22.94], [-5.86, 0.68, 22.58], [-4.12, 0.61, 20.78], [-1.93, 4.14, 20.6], [-8.44, 2.98, 31.33], [-9.33, 0.73, 30.82], [-7.58, 0.7, 29.2], [-8.44, 2.95, 28.84], [-6.71, 2.96, 27.11], [-7.58, 0.69, 26.75], [-8.89, 4.1, 25.02], [-6.71, 2.98, 24.69], [-8.02, 1.83, 23.03], [-8.87, 4.11, 22.61], [-7.23, 4.02, 20.58], [-5.04, 2.9, 20.55], [-11.49, 1.84, 31.33], [-0.21, 4.14, 30.82], [-10.62, 4.1, 29.2], [-11.49, 1.81, 28.84], [-9.75, 1.82, 27.11], [-10.62, 4.1, 26.75], [-11.93, 2.97, 25.0], [-9.77, 1.83, 24.7], [-11.06, 0.69, 22.96], [-11.91, 2.97, 22.56], [-10.13, 2.94, 20.76], [-7.98, 1.76, 20.71], [-2.36, 0.71, 31.33], [-3.25, 3.0, 30.82], [-1.5, 2.97, 29.2], [-2.36, 0.68, 28.84], [-0.63, 0.68, 27.11], [-1.5, 2.96, 26.75], [-2.8, 1.83, 24.99], [-0.63, 0.7, 24.67], [-1.92, 4.11, 22.95], [-2.82, 1.85, 22.55], [-1.06, 1.86, 20.51], [-10.96, 0.69, 20.58]], "relaxed_positions_A": [[-9.12, 3.04, 7.07], [-7.6, 0.77, 7.28], [-9.13, 0.76, 9.32], [-7.61, 3.04, 9.33], [-9.13, 2.99, 11.6], [-7.6, 0.71, 11.6], [-9.1, 0.22, 13.83], [-7.61, 2.47, 14.02], [-9.11, 2.44, 16.22], [-7.57, 0.19, 16.2], [-9.04, 0.14, 18.5], [-7.54, 2.54, 18.29], [-6.08, 3.04, 7.07], [-4.56, 0.77, 7.28], [-6.08, 0.76, 9.32], [-4.56, 3.04, 9.33], [-6.08, 2.99, 11.6], [-4.56, 0.71, 11.6], [-6.1, 0.24, 13.82], [-4.57, 2.48, 13.95], [-6.07, 2.47, 16.14], [-4.56, 0.21, 16.09], [-5.97, 0.25, 18.74], [-4.48, 2.55, 18.09], [-3.04, 3.04, 7.07], [-1.52, 0.77, 7.28], [-3.04, 0.76, 9.32], [-1.52, 3.04, 9.33], [-3.04, 2.99, 11.6], [-1.52, 0.71, 11.6], [-3.04, 0.25, 13.79], [-1.49, 2.47, 13.96], [-3.01, 2.49, 16.04], [-1.52, 0.19, 16.08], [-3.1, 0.26, 18.42], [-1.51, 2.42, 18.18], [-12.17, 3.04, 7.07], [-10.64, 0.77, 7.28], [-12.17, 0.76, 9.32], [-10.65, 3.04, 9.33], [0.0, 2.99, 11.6], [-10.65, 0.71, 11.6], [-12.13, 0.23, 13.8], [-10.61, 2.47, 14.02], [-12.14, 2.45, 16.11], [-10.61, 0.17, 16.2], [-0.12, 0.15, 18.35], [-10.67, 2.46, 18.39], [-5.56, 3.64, 31.39], [-6.44, 1.39, 30.88], [-4.7, 1.36, 29.26], [-5.56, 3.61, 28.9], [-3.82, 3.62, 27.17], [-4.69, 1.35, 26.81], [-6.0, 0.24, 25.06], [-3.84, 3.63, 24.73], [-5.16, 2.5, 22.98], [-6.05, 0.24, 22.65], [-4.31, 0.14, 20.78], [-2.14, 3.61, 20.61], [-8.6, 2.5, 31.39], [-9.49, 0.25, 30.88], [-7.74, 0.22, 29.26], [-8.6, 2.48, 28.9], [-6.86, 2.48, 27.17], [-7.74, 0.21, 26.81], [-9.05, 3.65, 25.08], [-6.87, 2.52, 24.74], [-8.19, 1.38, 23.07], [-9.04, 3.67, 22.65], [-7.4, 3.63, 20.6], [-5.29, 2.46, 20.59], [-11.64, 1.37, 31.39], [-0.36, 3.66, 30.88], [-10.78, 3.63, 29.26], [-11.64, 1.34, 28.9], [-9.91, 1.34, 27.17], [-10.78, 3.62, 26.81], [-12.09, 2.51, 25.06], [-9.93, 1.37, 24.75], [-11.23, 0.25, 23.02], [-12.08, 2.52, 22.61], [-10.32, 2.54, 20.84], [-8.14, 1.35, 20.72], [-2.52, 0.23, 31.39], [-3.4, 2.53, 30.88], [-1.65, 2.49, 29.26], [-2.52, 0.2, 28.9], [-0.78, 0.21, 27.17], [-1.65, 2.48, 26.81], [-2.97, 1.37, 25.04], [-0.81, 0.24, 24.72], [-2.09, 3.63, 22.98], [-3.0, 1.37, 22.58], [-1.19, 1.32, 20.49], [-11.08, 0.27, 20.6]], "largest_force_eV_per_A": 0.068}, "run_times": ["structure search with the learned potential PET-MAD and D3 (96 atoms): 114 s on 16 vCPUs (Intel Xeon).", "r²SCAN+rVV10 relaxation of a slab in our DFT code, 3 runs (48 to 96 atoms): 67 to 597 s each on 16 vCPUs (AMD EPYC, Intel Xeon).", "r²SCAN+rVV10 single point of a slab in our DFT code, 3 runs (48 to 96 atoms): 55 to 224 s each on 16 vCPUs (AMD EPYC, Intel Xeon)."]}